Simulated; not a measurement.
{"step": "AlH3(N(CH3)3)* → AlH3* + N(CH3)3*", "covered_by": "F*, 24 in the cell, or 17.5 a nm²", "face": "γ-TiAl(110)", "about": "Part of a network of reactions for the thermal atomic layer deposition of TiAl on itself. The slab was cut from the crystal at rev-vdW-DF2's lattice (a = 2.808, c = 4.064 Å), and is 8.4 Å thick, with its lowest 57% of atoms held and Al outermost. Its indices are those of the usual four-atom cell, whose a is √2 times that one. In rev-vdW-DF2 it had the lowest surface energy, by only 1 to 3%, of 8 endings of 5 low-index faces that aren't polar, each in its smallest cell, at chemical potentials midway between those of the film's equilibria with its two neighbouring solids. In rev-vdW-DF2's tests of this slab with Cl, CO and an adatom, a finer k-mesh than the energies' moved an energy of adsorption by up to 0.02 eV (1.3%), a wider cell (where the site was the same) by 0.02 eV (1.4%), and more held layers by 0.09 eV (6.0%), where the percentages are of those energies' mean size. The film is taken to be this form of the crystal, though it may grow in another, or be amorphous. The clean slab has no moment in rev-vdW-DF2, but r²SCAN+rVV10 has a magnetic state that is 5 meV an atom lower, which isn't used.", "method": "Plane-wave PAW DFT in our DFT code. rev-vdW-DF2 made the structures and vibrations, from starts that learned potentials proposed, and r²SCAN+rVV10, optB88-vdW and RPBE are single points on those structures. optB88-vdW is close kin to rev-vdW-DF2, so their agreement shows little. RPBE has no dispersion, so it binds large fragments too weakly, to the slab and to each other. A star marks what is adsorbed. Energies are electronic, with no zero-point energy unless they say so. PET-MAD ran with D3 dispersion. The slab is Al48Ti36, with its lowest 48 atoms held, in a cell of 1.37 nm² by 30 Å, with a dipole correction. Its k-mesh is 2×2 shifted for structures and 3×3 for energies, which are extrapolated from a Gaussian smearing of 0.2 eV. Each energy had a search for lower electronic states. rev-vdW-DF2's also tested for a magnet, and the other methods have spin only where it found one. In a bond or a structure the slab's atoms are marked (s) and the layer's (l), and z is from the slab's highest atom under the layer alone. Atoms count as bonded within 1.22 times the sum of their covalent radii plus 0.1 Å, and hollows of different stacking aren't told apart. Wavenumbers are with the slab held still, so by the reduced mass the stretch of a bond to one of its atoms is too low, by up to about half where that atom is much the lighter. The layer is held still too, so the stretch of a heavy atom's bond to one of its light atoms can be several times too low. The layer's copies are spectators, and whatever the equation names is added to them. Every structure has that same count, which stay whole on the slab but are arranged anew, and its energy is taken against the layer alone, as its own search arranged it, which needn't be the lowest way. What is added can squeeze the spectators into the rest of a small cell, which can cost more than on a wide face at this coverage. Only a metal atom that is added, bare or in a complex, may bond to spectators, and not if one of its ligands is their like. Any other bond to one counts as another species, and so as another step. Whether such a layer would form, or last at a process's temperature, isn't tested here. Each reactant and product is at its lowest found, in a cell of its own with the whole layer. But AlH3(N(CH3)3)* was sought by landing the free molecule, so a lower form may lie behind a barrier. A path may pass through such a form, and the values still count from the given one.", "the_layer_alone_in_rev-vdW-DF2": {"copies_by_their_bonds": {"F to 2 Al": 16, "F to 1 Al and 2 Ti": 8}, "copies_under_a_slab_atom": 2, "it_rebuilds_the_face": "It moves atoms of the slab by up to about 1.3 Å."}, "search": "The learned potential PET-MAD began 18 scans and 40 guesses with the bonds half made, tried tops in 64 further arrangements of the spectators, and refined the lowest.", "known_errors": ["Against 15 barriers of small molecules on Ru, Rh, Ir and NiAl, derived from measurements (three are those of functionals that match molecular beams, one of them RPBE), the mean absolute error was 0.41 eV (46% of the mean size) in rev-vdW-DF2, 0.50 (55%) in r²SCAN+rVV10, 0.35 (39%) in optB88-vdW and 0.16 (18%) in RPBE. On average rev-vdW-DF2 put the 7 from the gas 0.56 eV (77%) too low, the 5 splittings on the surface 0.29 eV (31%) too low and the 3 recombinations 0.28 eV (22%) too high. In rev-vdW-DF2, 29 differences between them of over 0.2 eV (0.87 on average) were 58% off, and 86% had the right sign. So rev-vdW-DF2 missed our pass mark (0.2 eV and 25%, with differences under 50% off and 85% right in sign). RPBE met it. Trends between faces are barely tested. No measured case had a halogen, a precursor or a large ligand, or was on Mo or a silicide.", "In all 26 whole reactions that were checked against tabulated enthalpies (of metal halides, carbonyls and RuO₄), all four methods put the way from the gaseous precursor to the film too far uphill, by a mean 1.6 to 1.9 eV a molecule (47% to 57% of the mean size). Their spread doesn't show this error, and how it's shared among the steps is unknown.", "That check is of clean faces. Among spectators only two values were checked, water's binding among O on Ru and CO's barrier to burning among O on Rh (with 0.44 of a layer, against the measured 0.5), and the mean absolute error was 0.18 eV (20% of the mean size) in rev-vdW-DF2, 0.33 (37%) in r²SCAN+rVV10, 0.18 (21%) in optB88-vdW and 0.27 (30%) in RPBE. These are too few for a pass.", "A lower arrangement may exist. A fragment that is no step's reactant has seldom had such a start.", "Of 161 random states and tops on covered faces, a search twice as long from another seed found one lower by over 0.1 eV for 29 (18%), by 1.12 eV at most, and only a higher one for 25. It found one for 1 of the 2 that had none.", "In 14 random cases with no spin in the narrower cells, VASP's r²SCAN+rVV10 gave the saddles' heights over their two ends within 0.008 eV of this program's on average (1.0% of their mean size), and 0.04 eV at worst."], "outcome": "Its barrier is unknown, which doesn't show that the step is slow. At the top that was found, a spectator had reacted or been pushed off, or an atom of the slab had left its site. That may mean that the layer leaves it no room or reacts with it, or only that the search failed.", "notes": ["AlH3(N(CH3)3)* is bound differently on the clean face (Al to 4 Al and 1 Ti; H to 1 Al and 2 Ti; H to 1 Al (×2)), so the two faces' values are of unlike states."], "doubts": ["Some of these results are doubtful; see the notes after them."], "notes_on_the_results": {"doubts": ["AlH3(N(CH3)3)*, with the layer, moves an atom of the slab by about 1.28 Å, so it doesn't simply lie on the face as that was cut.", "In rev-vdW-DF2 3 of 7 starts of AlH3(N(CH3)3)* didn't stay as they were. The lowest of those moved an atom of the surface by 1.9 Å, 0.51 eV below the given state, which may be short-lived.", "On PET-MAD 24 of 112 starts of AlH3(N(CH3)3)* broke up, so it may split where it reaches the slab, as most of those starts put it in a ready hole in the layer. Its state is only the lowest that stayed whole."]}, "run_times": ["a search for a fragment's layers with the learned potential PET-MAD (116 atoms): 7,707 s on 16 vCPUs (AMD EPYC).", "anneals by molecular dynamics, and relaxations with a learned potential, and not DFT (108 atoms): 77 s on one shared H100.", "relaxations with a learned potential, and not DFT (108 atoms): 2 s on one shared H100.", "rev-vdW-DF2 relaxation of a slab in our DFT code, 4 runs (108 atoms): 86 to 126 s each on 16 vCPUs (AMD EPYC).", "rev-vdW-DF2 single point on a slab in our DFT code, with a search for lower electronic states, 4 runs (108 to 125 atoms): 22 to 1,550 s each on 16 vCPUs (AMD EPYC, Intel Xeon).", "a search for a fragment's poses with the learned potential PET-MAD (101 atoms): 606 s on 16 vCPUs (AMD EPYC).", "a search for a step's saddles with the learned potential PET-MAD, 2 runs (101 to 125 atoms): 1,357 to 2,529 s each on 16 vCPUs (AMD EPYC, Intel Xeon).", "a search for a fragment's poses among spectators with the learned potential PET-MAD (125 atoms): 3,764 s on 16 vCPUs (Intel Xeon).", "rev-vdW-DF2 search for a saddle and its ends in our DFT code, with the learned potential PET-MAD choosing the steps (125 atoms): 1,301 s on 16 vCPUs (AMD EPYC).", "r²SCAN+rVV10 single point on a slab in our DFT code, with a search for lower electronic states, 2 runs (108 to 125 atoms): 286 to 893 s each on 16 vCPUs (Intel Xeon).", "optB88-vdW single point on a slab in our DFT code, with a search for lower electronic states, 2 runs (108 to 125 atoms): 52 to 80 s each on 16 vCPUs (AMD EPYC).", "RPBE single point on a slab in our DFT code, with a search for lower electronic states, 2 runs (108 to 125 atoms): 72 to 73 s each on 16 vCPUs (Intel Xeon).", "rev-vdW-DF2 force constants of an adsorbate by finite differences in our DFT code, 3 runs (125 atoms): 542 to 1,463 s each on 16 vCPUs (AMD EPYC, Intel Xeon)."]}